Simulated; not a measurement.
{"formula": "CdZn3Te4", "space_group": "P-43m", "property": "electronic permittivity and Born charges", "method": {"name": "HSE06 perturbation theory, with the ions held, on the structure from r²SCAN+rVV10", "program": "dft", "known_error": "In our tests of HSE06 on 19 crystals without moments, the electronic permittivity was typically 2% from the measured one, and at worst 35% too low."}, "notes": ["The indices and the reflectance, at normal incidence, hold well below the gap and above the vibrations, and the polarisability is by Clausius and Mossotti's relation.", "Tensors have x along a and y in the plane of a and b, and a Born tensor is that of the atom at its site's listed position, with a row for each direction of the field.", "The structure's stability wasn't tested in HSE06.", "The values leave out spin–orbit coupling.", "The remaining notes are on the crystal's structure and ground state.", "The gap in r²SCAN+rVV10 is typically 20 to 30% too narrow, by our tests.", "With spin–orbit coupling a gap in r²SCAN+rVV10 is usually too narrow, so it needn't be nearer the real one than the gap without."], "structure": {"cell": {"a": 6.192}, "sites": [["Cd", "1a", 0, 0, 0], ["Zn", "3c", 0, 0.5, 0.5], ["Te", "4e", 0.2598, 0.2598, 0.2598]], "relaxed_in": "r²SCAN+rVV10", "starting_structure": "an ordered model of a disordered alloy, made by putting other elements into a structure from the Materials Project or the Crystallography Open Database and relaxing it with the learned potential PET-OMat"}, "values": {"electronic_permittivity": 7.29, "refractive_index": 2.7, "principal_refractive_indices": [2.7, 2.7, 2.7], "birefringence": 0.0, "reflectance_below_the_gap": 0.211, "electronic_polarisability_Å3_per_formula_unit": 38.4, "electronic_permittivity_tensor": [[7.29, 0, 0], [0, 7.29, 0], [0, 0, 7.29]], "born_charges_e": [{"site": "Cd", "mean": 2.07}, {"site": "Zn", "mean": 2.09, "tensor": [[2.28, 0, 0], [0, 1.99, 0], [0, 0, 1.99]]}, {"site": "Te", "mean": -2.08, "tensor": [[-2.08, 0.06, 0.06], [0.06, -2.08, 0.06], [0.06, 0.06, -2.08]]}]}, "ground_state": {"method": "r²SCAN+rVV10", "program": "dft", "energy_above_hull_meV_per_atom": 11, "magnetic_order": "none"}, "run_times": {"this_property": ["HSE06 single point (8 atoms, 3×3×3 k-mesh): 12 s on 16 vCPUs (AMD EPYC).", "HSE06 DFPT permittivity and Born charges with their ground state (8 atoms, 3×3×3 k-mesh, 6×6×6 k-mesh for the field's response in a reduced basis, 2×2×2 k-mesh for the exact exchange in that response): 6.6 min on 16 vCPUs (AMD EPYC).", "Together these used 1.8 vCPU-hours."]}}